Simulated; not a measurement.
{"formula": "GaBF4", "space_group": "Pnma", "property": "lattice thermal conductivity", "of": {"temperature_K": 600}, "method": {"name": "the phonons' Boltzmann equation with three-phonon, four-phonon and isotope scattering, and wave-like tunnelling between branches, on forces from r²SCAN", "program": "The DFT code, phono3py 4.13 and FourPhonon 1.3, with our own scripts for the force constants", "known_error": "In our tests near 300 K, some in PBEsol, crystals that were too anharmonic for this method or had imaginary modes came out at 0.3 to 4 times the measured value."}, "notes": ["The crystal is taken as perfectly ordered, and any mixing of its elements on one kind of site, as in a solid solution, would usually lower the conductivity, and greatly if their masses differ widely.", "An element's sites are numbered in the order in which the structure lists them.", "Wavevectors q are in the reciprocal axes of the conventional cell.", "The remaining notes are on the crystal's structure and ground state.", "The gap of a halide in r²SCAN is typically 25 to 35% too narrow, by our tests."], "caution": "Some of these results are doubtful; see the notes after them.", "values": {"conductivity_W_per_m_K": null}, "structure": {"cell": {"a": 8.698, "b": 5.434, "c": 7.098}, "sites": [["Ga", "4c", 0.1929, 0.25, 0.1842], ["B", "4c", 0.076, 0.25, 0.6778], ["F", "4c", 0.1923, 0.25, 0.5396], ["F", "4c", 0.4312, 0.25, 0.9039], ["F", "8d", 0.0943, 0.0388, 0.791]], "relaxed_in": "r²SCAN", "starting_structure": "a calculated one from the Alexandria database"}, "ground_state": {"method": "r²SCAN", "program": "dft", "energy_above_hull_meV_per_atom": 11, "magnetic_order": "none"}, "notes_on_the_results": {"notes": ["The conductivity isn't settled, since at 600 K the calculated widths of its phonons are on average 66.8% of their frequencies, counting none as over 100%, and we trust this perturbation theory only up to 8%. Without four-phonon scattering, whose calculated rates are unsure once they are so high, the mean width would be 39.4%. The fitted force constants give no imaginary phonon.", "The solution itself came to 2.16 W/(m K), as a mean over directions. That and the figures below may be far off, and count as no values. In our tests, crystals that were too anharmonic mostly came out at 0.4 to 0.9 times their measured conductivities, but CuI at 4 times. The force constants were fitted to the forces in 58 randomly displaced supercells, with Born charges found by perturbation theory with r²SCAN.", "By direction, the solution came to 2.47 W/(m K) along a, 1.95 along b and 2.06 along c.", "The heat capacity is 2.65 MJ/(m³ K). In displacements as large as classical thermal motion's, the cubic forces are 23% of the harmonic ones. The strongest bonds set that figure, which says little of a loosely held atom. Over all the modes, most of which carry little heat, the phonons' widths are on average 66.8% of their frequencies, and would be 39.4% without four-phonon scattering. Four-phonon collisions make 86% of the scattering of those that carry the heat.", "Half of the heat is carried by phonons below 343 cm⁻¹, and nine tenths below 1020, in a spectrum that reaches 1156 and whose widest gap runs from 527 to 760. Half is carried by free paths of over 0.07 nm, in modes that hold 7.0% of the heat capacity. Half is carried by phonons that are faster than 0.88 km/s, and half by those that live longer than 0.13 ps. These medians follow whichever modes still carry the heat, so more scattering can raise them.", "By frequency, in steps of 200 cm⁻¹ from zero, the shares of the heat are 48, 31, 10, 0, 0 and 12%. By branch, counted from the lowest at each wavevector, the first 6 carry 9, 9, 4, 2, 1 and 1%, and the other 66 together 73%.", "These are the 8 modes with the largest shares of the heat on this mesh of 245 wavevectors, each with its number of equivalent wavevectors, its frequency, speed and lifetime, and their joint share: branch 2 at q = (1/5, 1/7, 1/7), ×8, 21 cm⁻¹, 1.7 km/s, 0.14 ps, 2.0%; branch 3 at q = (0, 0, 1/7), ×2, 21 cm⁻¹, 2.8 km/s, 0.17 ps, 1.7%; branch 2 at q = (0, 1/7, 1/7), ×4, 17 cm⁻¹, 1.8 km/s, 0.18 ps, 1.6%; branch 2 at q = (0, 0, 1/7), ×2, 10 cm⁻¹, 1.4 km/s, 0.48 ps, 1.2%; branch 1 at q = (1/5, 1/7, 1/7), ×8, 14 cm⁻¹, 1.2 km/s, 0.13 ps, 1.1%; branch 1 at q = (1/5, 1/7, 0), ×4, 10 cm⁻¹, 1.3 km/s, 0.19 ps, 0.9%; branch 3 at q = (1/5, 0, 0), ×2, 20 cm⁻¹, 1.9 km/s, 0.13 ps, 0.8%; branch 1 at q = (1/5, 0, 0), ×2, 8 cm⁻¹, 1.2 km/s, 0.30 ps, 0.8%. The modes nearest Γ also stand for the longer waves that the mesh misses, so their shares, and those of the lowest frequencies, depend on the mesh. The four-phonon rates are sampled at random, so the lifetime and share of a mode that is scattered mostly that way can be far off.", "It would be 52% higher without four-phonon scattering, the same with one isotope of each element, and the same by relaxation times, which treat every collision as resisting the flow. Tunnelling between modes gives 99% of it, or 2.1 W/(m K), which is left out of the shares of the heat above. In grains of 100 nm, whose walls scatter every phonon, it is 2.16 W/(m K), or 100% as much. That includes 2.1 W/(m K) of tunnelling, which was calculated again with the walls' scattering added to the modes' widths. Of the heat in those grains, tunnelling aside, half is carried below 343 cm⁻¹ and nine tenths below 1020, and the lowest three branches carry 23%. With tunnelling, the conductivity within such a grain is 2.47 W/(m K) along a, 1.95 along b and 2.06 along c. Tunnelling isn't calculated again for the mean values without four-phonon scattering and with one isotope of each element, but is held at 2.1 W/(m K).", "By the fitted force constants, the lowest optical mode at Γ is 26 cm⁻¹, moving the atoms mostly along c, with 86% of its kinetic energy on Ga and 12% on F; and the lowest mode of the waves that double the cell, at q = (1/2, 0, 0), is 21 cm⁻¹, moving the atoms mostly along c, with 71% of its kinetic energy on Ga and 25% on F (12% on F3 and 11% on F1). Under 40 cm⁻¹ the fit can be off by tens of cm⁻¹, and can hide a weak instability. A mode can be low because its atoms are heavy, so these shares needn't show which atom is held most loosely.", "At 600 K its phonons are strongly damped. Heat then also shifts their frequencies, which is left out, and can change the value by a third or more.", "A separate calculation of its harmonic spectrum, by frozen waves, found no imaginary mode at its own wavevectors."]}, "run_times": {"this_property": ["Drawing of randomly displaced supercells: 2 s on 4 vCPUs (AMD EPYC).", "r²SCAN single point, 62 runs: from 7 s (72 atoms, 4 k-points) to 25 s (120 atoms, 6 k-points) on 16 vCPUs (AMD EPYC), summing to 12 min.", "r²SCAN DFPT permittivity and Born charges with their ground state (24 atoms, 36 k-points, further k-points of its own for the field's response): 15 s on 16 vCPUs (AMD EPYC).", "phono3py and FourPhonon, phonon Boltzmann transport with three-phonon scattering and randomly sampled four-phonon processes, after a fit of force constants to given forces (24 atoms, 245 three-phonon q-points): 6.0 min on 16 vCPUs (AMD EPYC).", "Together these used 4.9 vCPU-hours."]}}